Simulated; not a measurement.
{"formula": "PbZnF6", "space_group": "R-3", "property": "Seebeck coefficient against doping and temperature", "of": {"carriers": "electrons"}, "method": {"name": "Boltzmann equation at a constant relaxation time, on r²SCAN's bands with spin–orbit coupling", "program": "The DFT code and BoltzTraP2 26.3.1", "known_error": "In our only tests with gaps over 1 eV in r²SCAN, on three oxides and TiCoSb, whose gaps reach 2.2 eV, it fell short of all 14 measured coefficients, typically by a third."}, "notes": ["BoltzTraP2 interpolated the bands from 179 k-points that symmetry leaves distinct, and misses further points near the edges by about 2 meV.", "Each mass is that of one parabolic band with as many electrons and the same conductivity or Seebeck coefficient.", "The values without an axis are for grains of all orientations side by side.", "While one sign of carrier conducts, the coefficient depends on how the relaxation time changes with energy, and not on its length. The second set of values has scattering in proportion to the density of states, which in doped crystals missed measurements by more, nearly always falling short, and sometimes had the wrong sign.", "The highest power factor is sought among the dopings of 10¹⁷ to 10²¹ per cm³ that give the coefficient the carriers' own sign, and leave the Fermi level within 0.5 eV of the gap.", "Doping only moves the Fermi level in the static crystal's bands, which is crude at 10²¹ per cm³. Phonon drag and polarons are left out, and whether the crystal can be so doped or so heated isn't calculated.", "The remaining notes are on the crystal's structure and ground state.", "The gap of a halide in r²SCAN is typically 25 to 35% too narrow, by our tests."], "structure": {"cell": {"a": 5.173, "c": 14.321}, "sites": [["Pb", "3a", 0, 0, 0], ["Zn", "3b", 0, 0, 0.5], ["F", "18f", 0.0073, 0.3621, 0.2488]], "relaxed_in": "r²SCAN", "starting_structure": "a measured one from the Crystallography Open Database"}, "values": {"net_doping_per_cm3": [1e+18, 1e+19, 1e+20, 1e+21], "seebeck_coefficient_microvolt_per_K": {"300 K": [-439, -246, -88, -21], "600 K": [-530, -334, -152, -43], "900 K": [-584, -387, -199, -63]}, "seebeck_coefficient_with_scattering_by_density_of_states_microvolt_per_K": {"300 K": [-388, -200, -58, -7], "600 K": [-479, -284, -110, -14], "900 K": [-531, -334, -149, -23]}, "seebeck_coefficient_by_axis_microvolt_per_K": {"a": {"300 K": [-439, -246, -88, -21], "600 K": [-530, -333, -152, -42], "900 K": [-584, -386, -198, -62]}, "c": {"300 K": [-439, -246, -88, -22], "600 K": [-531, -334, -153, -44], "900 K": [-585, -388, -200, -64]}}, "conductivity_over_relaxation_time_1e18_per_ohm_m_s": {"300 K": [0.042, 0.42, 4.0, 31], "600 K": [0.04, 0.4, 3.9, 31], "900 K": [0.038, 0.38, 3.7, 30]}, "conductivity_over_relaxation_time_by_axis_1e18_per_ohm_m_s": {"a": {"300 K": [0.04, 0.4, 3.8, 29], "600 K": [0.038, 0.38, 3.7, 29], "900 K": [0.036, 0.36, 3.5, 28]}, "c": {"300 K": [0.046, 0.46, 4.4, 35], "600 K": [0.044, 0.44, 4.3, 35], "900 K": [0.043, 0.42, 4.1, 34]}}, "fermi_level_above_the_conduction_band_bottom_eV": {"300 K": [-0.07, 0.0, 0.11, 0.48], "600 K": [-0.19, -0.07, 0.09, 0.47], "900 K": [-0.33, -0.15, 0.06, 0.46]}, "conductivity_mass_in_electron_masses": {"300 K": [0.67, 0.68, 0.7, 0.9], "600 K": [0.7, 0.7, 0.73, 0.92], "900 K": [0.73, 0.74, 0.76, 0.94]}, "seebeck_mass_in_electron_masses": {"300 K": [0.66, 0.66, 0.67, 0.71], "600 K": [0.66, 0.67, 0.67, 0.72], "900 K": [0.67, 0.68, 0.68, 0.72]}, "highest_power_factor_over_relaxation_time_1e10_W_per_m_K2_s": {"300 K": 3.3, "600 K": 9.1, "900 K": 16}, "doping_at_that_power_factor_per_cm3": {"300 K": 5e+19, "600 K": 1e+20, "900 K": 2e+20}, "seebeck_coefficient_at_that_power_factor_microvolt_per_K": {"300 K": -132, "600 K": -137, "900 K": -139}, "gap_of_these_bands_eV": 2.56}, "ground_state": {"method": "r²SCAN", "program": "dft", "energy_above_hull_meV_per_atom": 0, "magnetic_order": "none"}, "notes_on_the_results": {"notes": ["The bands have a gap of 2.56 eV, against a gap of 2.55 eV without spin–orbit coupling.", "Within 0.3 eV of their bottom, the conduction bands have minima at Γ (one valley)."]}, "run_times": {"this_property": ["r²SCAN+SOC single point with band energies, 2 runs (8 atoms, 98 k-points): 9 s (bands at 60 k-points) and 13 s (bands at 148 k-points) on 16 vCPUs (AMD EPYC).", "r²SCAN+SOC single point with band energies (8 atoms, 98 k-points, bands at 3 k-points): 9 s on 4 vCPUs (AMD EPYC).", "BoltzTraP2, band interpolation and Boltzmann transport (8 atoms, 7 bands, 179 irreducible k-points): 7 s on 4 vCPUs (AMD EPYC).", "BoltzTraP2, band interpolation and search for valleys (8 atoms, 7 bands, 179 irreducible k-points): 3 s on 4 vCPUs (AMD EPYC).", "Together these used 7.1 vCPU-minutes."]}}